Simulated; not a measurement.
{"formula": "Y2ZrIr4Ge3", "space_group": "P-4m2", "property": "Bader charges", "method": {"name": "r²SCAN, with Bader's analysis of the density", "program": "our DFT code", "known_error": "In our tests on over 100 crystals, our DFT code's and VASP's mean charges of an element differed by 0.01 e in the median, and by about 0.3 e at most, in perchlorates, where our DFT code's match a calculation with all the electrons."}, "notes": ["Sites are numbered by element in the order of the structure's list, and are given only where an element's atoms differ by 0.05 e or more.", "A Bader charge is not an oxidation state: in a salt it's usually smaller, and in an alloy it also counts how the atoms share the space.", "Our own script averages the atoms' charges, and gives any maximum of the density on a bond between two like atoms of a non-metal or metalloid to those atoms.", "Electrons between the atoms, as in an electride, count as an atom's unless the density has a maximum there.", "The values leave out spin–orbit coupling."], "structure": {"cell": {"a": 4.107, "c": 10.959}, "sites": [["Y", "2g", 0, 0.5, 0.2705], ["Zr", "1a", 0, 0, 0], ["Ir", "1c", 0.5, 0.5, 0.5], ["Ir", "1d", 0, 0, 0.5], ["Ir", "2g", 0, 0.5, 0.848], ["Ge", "1b", 0.5, 0.5, 0], ["Ge", "2g", 0, 0.5, 0.6263]], "relaxed_in": "r²SCAN", "starting_structure": "a calculated one from the Alexandria database"}, "values": {"mean_charges_e": {"Y": 1.81, "Zr": 1.59, "Ir": -1.35, "Ge": 0.06}, "charges_of_unlike_sites_e": {"Ir1": -0.92, "Ir2": -0.96, "Ir3": -1.75, "Ge1": -0.2, "Ge2": 0.18}, "mean_basin_volumes_Å3": {"Y": 15.2, "Zr": 13.8, "Ir": 23.5, "Ge": 15.7}}, "ground_state": {"method": "r²SCAN", "program": "our DFT code", "energy_above_hull_meV_per_atom": 53, "magnetic_order": "none"}, "run_times": {"this_property": ["Our DFT code, r²SCAN single point with Bader charges (10 atoms, 486 k-points): 51 s on 4 vCPUs (AMD EPYC)."]}}